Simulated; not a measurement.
{"material": "amorphous Hf₇₂Si₁₉Zr₉ oxynitride with 50% N", "nominal_atomic_percent": {"Hf": 27.69, "N": 30.77, "O": 30.77, "Si": 7.31, "Zr": 3.46}, "how_its_cells_were_made": "The learned potential PET-MAD-S 1.6 cooled 6 melts of about 101 atoms (starting temperature 4300 to 4500 K) at 94 to 290 K/ps, with its pressure corrected to DFT's, to 45% of their starting temperature, and then to 300 K in a few ps. VASP, in r²SCAN+rVV10 without spin, then relaxed each glass's atoms and volume at 0 K. Springs kept the hot anions from pairing. So fast a quench leaves more disorder than a real glass has, and the composition may really crystallise or unmix.", "cells": 6, "density": {"method": "The volume that VASP's r²SCAN+rVV10 gave after the learned potential's quench.", "known_error": "It was 4% from the measured density (root mean square) in 45 oxide glasses and dense films.", "g_per_cm3": 8.5}, "thermal_conductivity": {"method": "Calculated by the harmonic theory of Allen and Feldman, in r²SCAN+rVV10 without spin, by our plane-wave PAW DFT code. That relaxed each cell's atoms again at its volume, to 0.003 eV/Å, and found its force constants by perturbation theory, at 500 eV and Γ. They were interpolated to 4×4×4 wavevectors, with the long-ranged forces of the Born charges. A mode's diffusivity sums its couplings to the others by the heat flux, and we gave that sum's delta function a Gaussian's standard deviation of 1.2 to 1.3 meV, which is four spacings of the lower half of the modes. The modes have Bose–Einstein statistics, and the structure is frozen at every temperature. Anharmonicity, the long free paths of sound waves, any electrons' heat and a film's interfaces are left out.", "known_error": "It usually reads low, and it failed its check on films. For about 55 bulk oxide glasses at room temperature, it gave a median 0.8 of the measured value, and 0.65 to 1.1 for eight in ten. About a quarter of those were measured as diffusivities, which we multiplied by our own heat capacities. For 19 oxide and nitride films the median was 0.8 too, but that range was 0.5 to 1.6, and it predicted the changes between one laboratory's films no better than assuming none. In–Zn and In–Ga–Zn oxides read 0.45 to 0.75, and no oxide of Hf or Zr could be checked. Other temperatures are nearly unchecked, and the cold values can be much lower still, as Si₃N₄'s was at 100 K.", "numerical_tests": "In tests on three to fourteen oxide cells each, other k-points, a higher cutoff or HSE06 moved the value at 300 K by under 2%. Twice the atoms moved Al₂O₃'s by 2%, and SiO₂'s by −1 ± 8%. VASP's force constants, with our own sum, agreed within 3% in two cells.", "at_300_k_w_per_m_k": 0.757, "its_standard_error_over_the_cells": 0.01, "by_cell_at_300_k_w_per_m_k": {"1": 0.767, "2": 0.768, "3": 0.793, "4": 0.707, "5": 0.787, "6": 0.718}, "thermal_diffusivity_at_300_k_mm2_per_s": 0.317, "by_temperature_w_per_m_k": {"100 K": 0.368, "150 K": 0.504, "200 K": 0.612, "250 K": 0.695, "300 K": 0.757, "400 K": 0.836, "500 K": 0.882, "600 K": 0.91}}, "minimum_thermal_conductivity": {"method": "Cahill and Pohl's formula, for comparison, with the speeds of sound from Voigt's averages of VASP's r²SCAN+rVV10 elastic constants. For those a learned potential proposed how the ions follow a strain.", "known_error": "For about 75 oxides and nitrides, the value at 300 K was a median 1.0 times the measured one, and 0.7 to 1.6 for eight in ten. Such cells' Young's moduli average about a fifth under the measured ones, so the speeds are probably a tenth low.", "longitudinal_and_transverse_speeds_km_per_s": [5.19, 2.73], "at_300_k_w_per_m_k": 0.98, "at_high_temperature_w_per_m_k": 1.1}, "thermodynamics": {"method": "Our harmonic sums over the same r²SCAN+rVV10 modes of our DFT code, at constant volume.", "known_error": "They weren't checked against measurements. They leave out anharmonicity, expansion, the glass transition and the configurational entropy.", "heat_capacity_j_per_g_k": {"100 K": 0.117, "150 K": 0.172, "200 K": 0.218, "250 K": 0.253, "300 K": 0.281, "400 K": 0.317, "500 K": 0.339, "600 K": 0.353}, "vibrational_entropy_at_300_k_j_per_k_and_mole_of_atoms": 19.0, "zero_point_energy_mev_per_atom": 75.3}, "vibrations": {"method": "Our sums over the same harmonic r²SCAN+rVV10 modes and Allen–Feldman diffusivities of our DFT code, with the cells pooled. A participation ratio is 1 where all atoms share a mode's energy equally.", "known_error": "They weren't checked against measurements. In four cells of various glasses, VASP's wavenumbers agreed within about 5 cm⁻¹ (root mean square). So small a cell describes the lowest band poorly, and overstates a localised mode's participation ratio.", "columns": ["per cent of the modes", "their mean diffusivity in mm²/s", "per cent of the conductivity at 300 K", "their mean participation ratio at Γ", "per cent of the infrared intensity at Γ, by the Born charges of every cell"], "by_wavenumber_per_cm": {"0 to 100": [9.5, 0.522, 21.6, 0.2, 0.8], "100 to 200": [18.5, 0.334, 26.0, 0.25, 3.6], "200 to 300": [13.2, 0.236, 12.2, 0.3, 12.7], "300 to 400": [11.8, 0.281, 11.5, 0.31, 19.2], "400 to 500": [12.5, 0.301, 11.3, 0.3, 19.9], "500 to 600": [11.6, 0.298, 8.8, 0.29, 14.9], "600 to 700": [7.7, 0.305, 4.9, 0.25, 8.7], "700 to 800": [6.0, 0.233, 2.3, 0.17, 6.1], "800 to 900": [4.9, 0.144, 0.9, 0.11, 6.9], "900 to 1000": [3.1, 0.112, 0.4, 0.08, 4.9], "1000 to 1100": [1.1, 0.065, 0.1, 0.03, 2.2], "1100 to 1200": [0.1, 0.011, 0.0, 0.02, 0.1]}}, "dielectric_response": {"method": "Perturbation theory in r²SCAN+rVV10 by our DFT code, on a shifted 2×2×2 mesh, with the ions' part from the harmonic modes at Γ. One soft mode can dominate that part in a cell, so these are medians over every cell.", "known_error": "These weren't themselves checked against measurements. In 356 oxide cells both constants were a median 2% above those of a method in VASP, whose static constant erred by about 25% against measured oxides. That one was 1.6 to 1.8 times too high for five of nine films with much La or Zr, and only 0.4 to 0.6 of the four highest measured constants, those of Nb₂O₅, SrTa₂O₆, LaLuO₃ and a bismuth borate.", "electronic_dielectric_constant": 5.55, "static_dielectric_constant": 22.3, "mean_born_charges_e": {"Hf": 4.84, "N": -3.12, "O": -2.59, "Si": 3.42, "Zr": 4.94}}, "notes_on_the_results": {"remarks": ["1 of the 6 melts showed Bragg peaks at first, and ended amorphous only when cooled again, faster."]}, "run_times": ["r²SCAN+rVV10 relaxation, perturbation theory with a field and Allen–Feldman sums in our DFT code, 6 runs (96 to 104 atoms): 756 to 953 s each on 16 vCPUs (AMD EPYC)."]}